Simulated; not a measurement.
{"material": "amorphous Ge₂₈La₂₆Nb₂₆Pb₂₀ oxide", "family": "optical oxide films and glasses", "design": {"base": "Ge", "second": "La", "second_percent": 26, "third": "Nb", "third_percent": 26, "fourth": "Pb", "fourth_percent": 20}, "nominal_atomic_percent": {"Ge": 10.0, "La": 9.29, "Nb": 9.29, "O": 64.29, "Pb": 7.14}, "method": "One cell of this glass, which learned potentials quenched from the melt and DFT then relaxed. One cell's values scatter about the glass's. Springs kept the hot anions from pairing. So fast a quench leaves more disorder than a real glass has, and the composition may really crystallise or unmix. VASP then calculated the cells in r²SCAN+rVV10 at one k-point, without spin. A cell counts as relaxed if no force is over 0.15 eV/Å. A learned potential proposes how the ions follow a strain or a field, and directions in which it slides are pinned. That can leave one cell's modulus a fifth too high. The moduli are Voigt's averages, an upper bound. Neighbours are counted within 1.32 times the cation's usual distance to its three nearest anions, and their means are over the cations. The mean bond length averages each kind of bond's median. The formation energy is from the elements' crystals and molecules, whose runs had their own cutoff and k-meshes, with no correction. The electrons' responses are plain r²SCAN's. The spectrum is of independent electrons on a finer mesh, with the empty bands raised by HSE06's shift. Tauc's line is fitted where α is 30,000 to 200,000 per cm, and no gap is given where it ends well below the cells' lowest transitions. The index is at 633 nm, from ε∞ in a finite field, with that spectrum's dispersion.", "check_against_measurements": {"summary": "Against measurements on dense films and bulk glasses of oxides and oxynitrides, this method's mean error, and its root-mean-square error in a change, were: density 1% low and 5% (45 cases); Young's modulus 18% low and 21% (29 cases); index 1% high and 3% (34 cases); dielectric constant κ 3% low and 37% (76 cases); Tauc gap 13% low and 23% (31 cases, and 1 with no value). Over amorphous materials of all sorts, they were 1% high and 2% for 50 bond lengths, and 1% high and 13% for 53 coordination numbers. No formation energy or thermal conductivity was compared.", "properties": {"density": {"bar": "met", "least_change_taken_as_resolved": "12%"}, "Young's modulus": {"bar": "missed, with an error in a change of 21% (23% among films), against a bar of 11% and 64% for predicting no change", "least_change_taken_as_resolved": "26%"}, "refractive index": {"bar": "missed, with an error in a change of 4.1% among films, against a bar of 3.5% and 19% for predicting no change", "least_change_taken_as_resolved": "7%"}, "dielectric constant κ": {"bar": "missed, with an error in a change of 37% (45% among films), against a bar of 15% and 90% for predicting no change", "least_change_taken_as_resolved": "57%"}, "Tauc gap": {"bar": "missed, with an error in a change of 23%, against a bar of 9% and 39% for predicting no change", "least_change_taken_as_resolved": "26%"}, "mean bond length": {"bar": "missed, with an error in a change of 2.7% among films, against a bar of 2% and 22% for predicting no change", "least_change_taken_as_resolved": "4%"}, "mean coordination number": {"bar": "missed, with an error in a change of 13% (15% among films), against a bar of 10% and 69% for predicting no change", "least_change_taken_as_resolved": "17%"}}}, "atoms_in_the_cell": {"Ge": 9, "La": 10, "Nb": 10, "O": 65, "Pb": 7}, "density_g_per_cm3": 5.744, "youngs_modulus_gpa": 58.965, "mean_coordination": 5.472, "mean_bond_length_angstrom": 2.2, "formation_energy_ev_per_atom": -2.641, "bulk_modulus_gpa": 63.77, "shear_modulus_gpa": 21.905, "failures": [], "structure_from_the_learned_potential": {"cubic_cell_side_angstrom": 11.685, "positions_angstrom": {"Ge": [[1.419, 6.414, 9.115], [0.894, 9.352, 4.917], [7.895, 9.246, 1.497], [5.17, 10.415, 9.078], [4.54, 4.941, 4.317], [10.774, 1.173, 5.142], [6.13, 9.765, 6.266], [3.263, 3.843, 8.406], [3.044, 3.253, 1.755]], "La": [[9.631, 5.314, 7.855], [7.603, 1.455, 6.142], [1.51, 3.377, 5.026], [2.306, 6.356, 2.386], [5.443, 0.279, 0.601], [2.993, 0.09, 6.093], [8.99, 0.648, 2.196], [10.225, 6.743, 11.28], [4.694, 5.374, 10.845], [1.909, 0.186, 2.101]], "Nb": [[4.735, 9.395, 2.864], [7.786, 3.672, 11.411], [11.069, 6.123, 4.92], [7.182, 7.847, 8.873], [2.389, 1.011, 9.93], [6.101, 2.051, 9.207], [5.014, 1.529, 3.762], [11.282, 10.883, 10.95], [6.318, 4.622, 7.22], [3.029, 8.79, 11.41]], "O": [[3.615, 7.189, 0.411], [11.408, 6.059, 9.307], [3.854, 2.685, 9.637], [9.128, 4.591, 10.474], [5.233, 0.326, 9.789], [10.73, 2.268, 3.711], [5.377, 3.316, 4.295], [1.533, 7.062, 7.491], [6.732, 2.004, 11.141], [11.21, 4.642, 6.098], [6.739, 9.698, 9.308], [6.048, 7.128, 10.085], [1.861, 7.732, 10.187], [3.095, 4.133, 3.294], [4.495, 9.661, 0.875], [4.323, 11.255, 2.87], [2.925, 0.362, 8.313], [0.542, 5.078, 3.654], [10.34, 7.132, 6.491], [6.578, 8.255, 7.025], [5.314, 0.696, 5.387], [0.875, 10.396, 3.531], [3.122, 5.614, 5.195], [5.314, 9.436, 4.769], [6.699, 4.905, 0.568], [1.715, 9.566, 0.787], [6.665, 1.038, 2.872], [2.331, 4.957, 9.48], [2.346, 9.467, 5.852], [8.475, 7.739, 0.857], [8.98, 7.61, 9.221], [4.874, 10.444, 7.339], [4.377, 2.134, 1.78], [3.901, 9.548, 9.851], [7.327, 6.016, 7.966], [3.073, 1.476, 4.099], [5.64, 2.704, 7.426], [5.765, 5.432, 5.651], [3.052, 0.61, 11.668], [4.544, 5.06, 8.19], [9.491, 0.104, 4.521], [11.231, 9.83, 5.952], [9.078, 9.917, 2.626], [3.248, 8.449, 3.122], [3.088, 4.567, 0.653], [1.248, 11.017, 10.12], [7.534, 10.764, 6.192], [10.157, 0.07, 9.783], [11.216, 0.015, 0.961], [7.96, 3.812, 6.771], [0.252, 6.619, 1.172], [7.607, 1.336, 8.506], [9.966, 1.655, 6.638], [6.508, 8.584, 2.444], [7.499, 10.753, 0.718], [10.745, 9.134, 11.155], [2.542, 3.114, 7.056], [6.568, 3.907, 9.586], [0.776, 1.025, 5.525], [9.593, 6.031, 3.942], [1.439, 2.531, 1.875], [8.796, 2.835, 1.043], [0.908, 2.047, 9.799], [4.955, 6.02, 3.006], [0.564, 7.703, 4.312]], "Pb": [[11.307, 8.623, 7.89], [10.404, 2.043, 8.887], [11.405, 8.801, 1.948], [3.556, 7.418, 6.491], [11.161, 3.836, 2.045], [9.12, 9.518, 4.968], [7.176, 6.203, 2.575]]}}, "structure_relaxed_by_dft": {"cubic_cell_side_angstrom": 11.645, "positions_angstrom": {"Ge": [[1.396, 6.394, 9.097], [0.888, 9.329, 4.942], [7.844, 9.202, 1.434], [5.153, 10.36, 9.026], [4.535, 4.961, 4.318], [10.751, 1.137, 5.126], [6.107, 9.7, 6.215], [3.261, 3.859, 8.388], [3.052, 3.275, 1.745]], "La": [[9.62, 5.26, 7.837], [7.582, 1.428, 6.126], [1.5, 3.372, 5.012], [2.286, 6.35, 2.392], [5.419, 0.285, 0.606], [3.001, 0.072, 6.042], [8.977, 0.636, 2.159], [10.192, 6.703, 11.244], [4.7, 5.441, 10.813], [1.884, 0.222, 2.112]], "Nb": [[4.678, 9.36, 2.831], [7.743, 3.666, 11.364], [11.022, 6.116, 4.909], [7.212, 7.849, 8.836], [2.42, 0.98, 9.883], [6.042, 2.027, 9.176], [5.02, 1.555, 3.732], [11.374, 10.761, 10.949], [6.324, 4.615, 7.205], [2.916, 8.841, 11.323]], "O": [[3.513, 7.24, 0.349], [11.367, 5.952, 9.302], [3.85, 2.671, 9.597], [9.064, 4.613, 10.43], [5.133, 0.309, 9.764], [10.736, 2.265, 3.716], [5.397, 3.34, 4.271], [1.498, 7.011, 7.463], [6.691, 1.99, 11.089], [11.15, 4.612, 6.07], [6.758, 9.705, 9.222], [6.098, 7.149, 10.08], [1.715, 7.768, 10.149], [3.106, 4.153, 3.291], [4.395, 9.673, 0.852], [4.322, 11.23, 2.882], [2.922, 0.342, 8.246], [0.559, 5.082, 3.654], [10.289, 7.105, 6.467], [6.567, 8.195, 6.983], [5.327, 0.716, 5.357], [0.9, 10.407, 3.578], [3.114, 5.603, 5.217], [5.249, 9.373, 4.737], [6.66, 4.885, 0.591], [1.597, 9.606, 0.788], [6.666, 1.054, 2.837], [2.37, 4.981, 9.499], [2.323, 9.428, 5.91], [8.402, 7.671, 0.818], [9.024, 7.642, 9.159], [4.874, 10.423, 7.283], [4.391, 2.159, 1.77], [3.927, 9.398, 9.76], [7.335, 5.998, 7.973], [3.076, 1.505, 4.072], [5.605, 2.709, 7.394], [5.774, 5.444, 5.644], [3.043, 0.639, 0.006], [4.546, 5.075, 8.168], [9.465, 0.087, 4.472], [11.154, 9.808, 5.946], [9.037, 9.855, 2.569], [3.163, 8.453, 3.104], [3.118, 4.606, 0.66], [1.408, 10.854, 10.112], [7.516, 10.696, 6.11], [10.271, 11.505, 9.673], [11.183, 0.06, 0.925], [7.952, 3.777, 6.752], [0.21, 6.57, 1.196], [7.522, 1.237, 8.476], [9.941, 1.585, 6.641], [6.447, 8.565, 2.388], [7.472, 10.722, 0.662], [10.709, 9.07, 11.236], [2.492, 3.133, 7.06], [6.554, 3.885, 9.539], [0.793, 1.012, 5.524], [9.576, 6.052, 3.875], [1.437, 2.57, 1.861], [8.778, 2.811, 1.006], [0.876, 1.917, 9.772], [4.928, 6.077, 3.019], [0.572, 7.68, 4.326]], "Pb": [[11.237, 8.632, 7.906], [10.312, 1.89, 8.899], [11.327, 8.749, 2.015], [3.555, 7.388, 6.535], [11.097, 3.865, 2.04], [9.074, 9.434, 4.921], [7.163, 6.19, 2.598]]}}, "run_times": ["melt and quench on the learned potential PET-MAD-S 1.6 (with VASP's single points, to correct its pressure), 6 runs (98 to 101 atoms): 9,077 to 11,689 s each on 4 vCPUs (AMD EPYC).", "r²SCAN+rVV10 relaxation in VASP, 6 runs (98 to 101 atoms): 950 to 5,556 s each on 16 vCPUs (AMD EPYC, Intel Xeon).", "r²SCAN response to a field in VASP, 4 runs (98 atoms): 3,193 to 7,136 s each on 16 vCPUs (AMD EPYC).", "r²SCAN response to a field in VASP (again, by damped steps, as the Born charges had missed their sum rule), 4 runs (98 atoms): 2,745 to 5,713 s each on 16 vCPUs (AMD EPYC, Intel Xeon).", "r²SCAN+rVV10 force constants in VASP, 4 runs (98 atoms): 1,238 to 2,287 s each on 16 vCPUs (AMD EPYC, Intel Xeon).", "r²SCAN+rVV10 elastic constants in VASP, with no result: 3,613 s on 16 vCPUs (Intel Xeon).", "HSE06 levels in VASP, 4 runs (98 atoms): 343 to 973 s each on 16 vCPUs (AMD EPYC, Intel Xeon).", "r²SCAN optical spectrum in VASP, 4 runs (98 atoms): 867 to 1,340 s each on 16 vCPUs (AMD EPYC, Intel Xeon).", "r²SCAN+rVV10 elastic constants in VASP, 5 runs (98 to 101 atoms): 3,415 to 7,649 s each on 16 vCPUs (AMD EPYC)."]}